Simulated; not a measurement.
{"property": "formation energy and charge levels of a defect in a 2D semiconductor or insulator", "host": "monolayer SnS (puckered)", "formula": "SnS", "defect": "an adatom of Pd", "symbol": "Pd_ad", "series": ["Adatoms on monolayer SnS, with what is put in changing", "Monolayers with Pd as an adatom, with the host changing"], "method": "Plane-wave PAW DFT in our DFT code, on a free-standing monolayer that repeats only in its plane, with no symmetry and no vibrations. r²SCAN+rVV10 made 101 rough relaxations in a cell of 48 sites at one k-point, from different sites, remade bonds, random moves and net spins, and from the lowest neutral shapes among 120 relaxations in a learned potential. The search had no starts from the learned potential PET-MAD. In 3,051 other cases its starts gave a neutral form over 0.1 eV (4% of a typical gap) below the other first starts' in 1.0%, and such a form of another defect in 2.4%. That test covered only neutral states. r²SCAN+rVV10 relaxed the lowest few at each charge in the main cell of 100 sites at Γ, and HSE06, which has no dispersion here, relaxed the lowest few of those, and each charge's shape at the next. r²SCAN+rVV10 also tried HSE06's lowest. rev-vdW-DF2 relaxed only r²SCAN+rVV10's lowest, or failing that HSE06's. Each of these three functionals has its own lattice, which is held. Forces were brought under 0.025 eV/Å. The charges from −2 to +2 were tried. The screened hybrid is a single point on HSE06's structure. It is r²SCAN with a share of exact exchange that follows the sheet's calculated screening, from 10% at short range to 100% at long range. Spin–orbit coupling is only in the values that name it, which are single points with any moment along the normal. Each listed charge's lowest state in the main cell was tested by our DFT code's search for lower electronic states. A charged cell is corrected to a lone defect by our own form of the dielectric-slab correction (after Komsa and others, Phys. Rev. X 4, 031044), with r²SCAN+rVV10's static polarisabilities and the far atoms' potentials.", "lab_check_and_known_error": "This kind missed its lab check for levels, sites and ionisation energies, and passed it for the type of doping. The levels were measured by tunnelling in Mo and W dichalcogenides on substrates, while these sheets are free, and are themselves uncertain by 0.1 to 0.35 eV. With spin–orbit shifts added, HSE06's one-electron levels missed 21 measured depths by 0.30 eV on average (14% of the gap, against a mark of 10%), mostly by being shallower, and ordered 87% of clearly different pairs rightly. Its charge transition levels missed 12 by 0.29 eV (15%), the screened hybrid's by 0.27 (14%), and both ordered only 55% rightly. HSE06 had the measured type of doping in 24 of 26 cases, and the site, shape or spin in 10 of 14, some of them measured on thicker crystals, and two hosts' ionisation energies missed by 3% on average. Before doubtful measurements were set aside those were 25 of 29, 10 of 15 and, for three hosts, 6%. No formation energy was checked against a measurement. In r²SCAN+rVV10, and mostly in Mo and W dichalcogenides, a cell about twice as large moved formation energies and levels by 0.02 eV on average (under 1% of the mean energy or gap), though a shallow carrier's can move by 0.2. In that functional VASP repeated 49 formation energies to 0.02 eV on average (0.7% of their mean size), and 99 levels to under 0.01 eV (0.3% of the gap). In 59 cases from across this kind, a search with three times the starts found an HSE06 state that was over 0.1 eV lower (4% of a typical gap) at 10 of 195 charges, by up to 0.85 eV, though at none in a Mo or W dichalcogenide.", "definitions": "A defect counts as named while its guests stay near their sites and no other atom leaves its own by most of a bond. Other defects of the same atoms, such as swaps, weren't searched in full. Charge transition levels are thermodynamic, between the lowest shapes and spins found at each charge, and include the weakly screened energy of charging a sheet in vacuum. Of the band gaps, only the screened hybrid's and G₀W₀'s have that energy too, so a level just beyond another method's edge (a negative depth) can be inside a free sheet's gap. The screened hybrid's depths can be a few tenths of an eV too large, as its gap is mostly wider than G₀W₀'s and lacks spin–orbit coupling. A substrate or a dielectric would narrow the gap, and make donors and acceptors shallower. A carrier spreads over the cell if its mean weight on the outer half of the atoms is over 60% of that on all. A charge that is only such a carrier isn't counted, and a method that doesn't hold a charge has no value for its levels. A defect that is positive at mid-gap acts as a donor, and one that is negative as an acceptor, while a neutral one may still be a deep trap. There two charges are given where a level lies within 0.1 eV, and a neutral defect's spread carrier counts as given up. The screening length is 2π times the in-plane polarisability. One-electron levels are Kohn–Sham eigenvalues above that method's valence band, aligned by the far atoms with no charge correction. They're among the ten bands on either side of the last filled one, less those that spread over the cell. Without spin or spin–orbit coupling each holds two electrons. HSE06's solid reservoirs have r²SCAN+rVV10's cells, which are scaled to its own minimum unless they hold layers, chains or molecules. In a limit that is rich in one of the host's elements, the monolayer sets the other's, and no further compound is considered. A method in which the monolayer is unstable against its elements has no such limits. Heights count from the bent sheet, and nearest atoms are in Å from the defect's middle, with z along the normal. Moments are Hirshfeld's. A small v is a vacancy.", "notes": ["HSE06 suits metals poorly, so its formation energies that rest on metallic Pd are less sure, though the levels don't rest on that. In HSE06, r²SCAN+rVV10 and rev-vdW-DF2 that metal has a cohesion of about 3.0, 4.4 and 4.0 eV an atom.", "Pd_ad(+2) fits the model of its charge poorly, so its correction is less sure.", "Pd_ad(-2) bends or strains the whole cell, so its energy depends on the cell's size.", "Pd_ad(-2) fits the model of its charge poorly, so its correction is less sure.", "In the screened hybrid the charge -2 is stable over less than 0.15 eV, which is within the method's error."], "host_values": {"lattice_constants_Å": {"HSE06": [3.965, 4.439], "r²SCAN+rVV10": [3.959, 4.353], "rev-vdW-DF2": [4.053, 4.243]}, "bonds_in_HSE06_Å": {"Sn–S": [2.57, 2.66]}, "band_gap_eV": {"HSE06": 2.23, "screened hybrid": 3.08, "r²SCAN+rVV10": 1.87, "rev-vdW-DF2": 1.51, "r²SCAN+rVV10 with spin–orbit coupling": 1.79, "G₀W₀ from r²SCAN, on HSE06's structure": 3.07}, "valence_band_from_the_vacuum_eV": {"HSE06": -5.21, "screened hybrid": -5.67, "r²SCAN+rVV10": -4.95, "rev-vdW-DF2": -4.79, "r²SCAN+rVV10 with spin–orbit coupling": -4.96}, "static_screening_length_in_r²SCAN+rVV10_Å": 79.6, "carriers_trapped_by_the_perfect_sheet": {"about": "In the same cells and methods, the sheet with no defect was searched for a pair of holes or of electrons that traps itself, from joined atoms and broken bonds, and in HSE06 for a single carrier, from a few distortions. A positive depth means that they are lower trapped than in the band, and a negative one that the state is metastable. No barrier to trapping was calculated, and none of this was checked against a measurement.", "states": [{"carriers": "an electron", "structure_in_HSE06": "Of the host's atoms, these have drawn together: S–Sn from 3.37 to 2.67 Å. Of the host's atoms, these have drawn apart: S–Sn from 2.66 to 3.12 Å, S–Sn from 2.66 to 3.15 Å and S–Sn from 2.66 to 3.26 Å. The sheet bends by 0.3 Å across the cell. The largest moment is 0.31 μB, on Sn.", "transition": "(0/-1)", "below_the_conduction_band_eV": {"HSE06": -0.44, "screened hybrid": -0.01}}, {"carriers": "two electrons", "structure_in_HSE06": "Of the host's atoms, these have drawn together: S–Sn from 3.37 to 2.61 Å, S–Sn from 3.37 to 2.69 Å, S–Sn from 3.37 to 2.75 Å and Sn–Sn from 4.16 to 3.01 Å. Of the host's atoms, these have drawn apart: S–Sn from 2.66 to 3.18 Å, S–Sn from 2.66 to 3.24 Å and S–Sn from 2.66 to 3.52 Å. The sheet bends by 0.4 Å across the cell.", "transition": "(0/-2)", "below_the_conduction_band_eV": {"HSE06": -0.16, "screened hybrid": 0.28, "r²SCAN+rVV10": -0.3}}, {"carriers": "a hole", "structure_in_HSE06": "No bond is made or broken. The sheet bends by 0.2 Å across the cell. The largest moment is 0.32 μB, on Sn.", "transition": "(+1/0)", "above_the_valence_band_eV": {"HSE06": -0.15, "screened hybrid": 0.23}}, {"carriers": "two holes", "structure_in_HSE06": "Of the host's atoms, these have drawn together: S–Sn from 3.37 to 2.60 Å (×2). Of the host's atoms, these have drawn apart: S–Sn from 2.66 to 3.47 Å (×2). The sheet bends by 0.5 Å across the cell.", "transition": "(+2/0)", "above_the_valence_band_eV": {"HSE06": -0.08, "screened hybrid": 0.26, "r²SCAN+rVV10": -0.36}}]}, "formation_energy_eV_per_formula_unit": {"HSE06": -0.82, "r²SCAN+rVV10": -0.77, "rev-vdW-DF2": -0.83}}, "formation_energy_when_neutral_eV": {"from fcc Pd": {"HSE06": 0.45, "r²SCAN+rVV10": 0.97, "rev-vdW-DF2": 0.83}}, "energy_released_as_the_free_neutral_atom_joins_the_sheet_eV": {"HSE06": 2.5, "r²SCAN+rVV10": 3.45, "rev-vdW-DF2": 3.19}, "charge_with_the_Fermi_level_at_mid_gap": {"HSE06": "0", "screened hybrid": "0", "r²SCAN+rVV10": "0", "rev-vdW-DF2": "0"}, "charges_stable_within_the_gap": {"HSE06": [2, 1, 0, -1], "screened hybrid": [2, 1, 0, -1, -2]}, "charge_transition_levels": [{"transition": "(+2/+1)", "from_the_vacuum_eV": {"HSE06": -4.85, "screened hybrid": -4.97, "r²SCAN+rVV10": -4.9, "rev-vdW-DF2": -4.8, "r²SCAN+rVV10 with spin–orbit coupling": -4.91}, "above_the_valence_band_eV": {"HSE06": 0.36, "screened hybrid": 0.7, "r²SCAN+rVV10": 0.05, "rev-vdW-DF2": -0.01, "r²SCAN+rVV10 with spin–orbit coupling": 0.05}, "below_the_conduction_band_eV": {"HSE06": 1.87, "screened hybrid": 2.38, "r²SCAN+rVV10": 1.82, "rev-vdW-DF2": 1.52, "r²SCAN+rVV10 with spin–orbit coupling": 1.73}}, {"transition": "(+1/0)", "from_the_vacuum_eV": {"HSE06": -4.63, "screened hybrid": -4.74, "r²SCAN+rVV10": -4.67, "rev-vdW-DF2": -4.62, "r²SCAN+rVV10 with spin–orbit coupling": -4.68}, "above_the_valence_band_eV": {"HSE06": 0.58, "screened hybrid": 0.93, "r²SCAN+rVV10": 0.29, "rev-vdW-DF2": 0.17, "r²SCAN+rVV10 with spin–orbit coupling": 0.28}, "below_the_conduction_band_eV": {"HSE06": 1.65, "screened hybrid": 2.15, "r²SCAN+rVV10": 1.58, "rev-vdW-DF2": 1.34, "r²SCAN+rVV10 with spin–orbit coupling": 1.5}}, {"transition": "(0/-1)", "from_the_vacuum_eV": {"HSE06": -3.21, "screened hybrid": -3.3, "r²SCAN+rVV10": -3.22, "r²SCAN+rVV10 with spin–orbit coupling": -3.24}, "above_the_valence_band_eV": {"HSE06": 2.0, "screened hybrid": 2.37, "r²SCAN+rVV10": 1.74, "r²SCAN+rVV10 with spin–orbit coupling": 1.72}, "below_the_conduction_band_eV": {"HSE06": 0.23, "screened hybrid": 0.71, "r²SCAN+rVV10": 0.13, "r²SCAN+rVV10 with spin–orbit coupling": 0.07}}, {"transition": "(-1/-2)", "from_the_vacuum_eV": {"HSE06": -2.95, "screened hybrid": -2.97, "r²SCAN+rVV10": -2.93, "r²SCAN+rVV10 with spin–orbit coupling": -2.96}, "above_the_valence_band_eV": {"HSE06": 2.27, "screened hybrid": 2.7, "r²SCAN+rVV10": 2.03, "r²SCAN+rVV10 with spin–orbit coupling": 2.0}, "below_the_conduction_band_eV": {"HSE06": -0.03, "screened hybrid": 0.38, "r²SCAN+rVV10": -0.16, "r²SCAN+rVV10 with spin–orbit coupling": -0.22}, "notes_on_the_results": {"caution": ["In HSE06 and the screened hybrid the perfect sheet's own level for trapped electrons is deeper than this one or within 0.2 eV of it, so in this step the defect holds them little better, if at all."]}}], "agreement_of_the_methods": "HSE06, r²SCAN+rVV10 and rev-vdW-DF2 agree on the sign of the formation energy from the elements, and span 0.52 eV, or 54% of the largest. HSE06, screened hybrid, r²SCAN+rVV10 and rev-vdW-DF2 agree on its charge at mid-gap. From the vacuum, the 4 functionals' (+2/+1) levels span 0.17 eV, or 8% of HSE06's gap. From the vacuum, the 4 functionals' (+1/0) levels span 0.12 eV, or 5% of HSE06's gap. From the vacuum, the 3 functionals' (0/-1) levels span 0.09 eV, or 4% of HSE06's gap. From the vacuum, the 3 functionals' (-1/-2) levels span 0.04 eV, or 2% of HSE06's gap.", "states": [{"charge": 2, "method": "HSE06", "net_spin_μB": 0, "structure": "One Pd lies 0.17 Å beyond the sheet's outer plane of atoms, with 2 S at 2.32 Å and 2 Sn at 2.57 and 2.61 Å. Of the host's atoms, these have drawn together: S–Sn from 3.37 to 2.52 Å (×2). Of the host's atoms, these have drawn apart: S–Sn from 2.66 to 3.29 Å (×2), S–Sn from 2.66 to 3.48 Å and S–Sn from 2.66 to 3.49 Å. The sheet bends by 0.2 Å across the cell.", "Bader_charges_e": ["Pd -0.03"], "one_electron_levels_in_the_gap_eV": {"HSE06": ["1.48: empty, 42% on S, 38% on Sn, 20% on Pd"], "r²SCAN+rVV10 with spin–orbit coupling": ["0.99 (×2): empty"]}, "charge_correction_eV": 2.01, "nearest_atoms": ["Pd 0.00 0.00 1.42", "S -2.27 -0.14 0.98", "S 2.27 -0.14 0.98", "Sn 0.01 2.49 0.79", "Sn 0.00 -2.57 0.95", "S 0.00 -2.17 -1.51", "Sn 2.15 -0.49 -1.60", "Sn -2.15 -0.49 -1.60", "S 0.00 2.38 -1.67"], "next_states_found": [{"higher_by_eV": {"HSE06": 0.09}, "net_spin_μB": 0, "structure": "One Pd lies 0.28 Å beyond the sheet's outer plane of atoms, in a hollow, with 2 S at 2.34 Å and 2 Sn at 2.53 Å. Of the host's atoms, these have drawn together: S–Sn from 3.37 to 2.58 Å and S–Sn from 3.37 to 2.59 Å. Of the host's atoms, these have drawn apart: S–Sn from 2.66 to 3.14 Å (×2) and S–Sn from 2.66 to 3.35 Å (×2). The sheet bends by 0.3 Å across the cell."}]}, {"charge": 1, "method": "HSE06", "net_spin_μB": 1, "structure": "One Pd lies 0.25 Å beyond the sheet's outer plane of atoms, with 2 S at 2.34 Å and 2 Sn at 2.64 and 2.69 Å. Of the host's atoms, these have drawn together: S–Sn from 3.37 to 2.67 Å and S–Sn from 3.37 to 2.68 Å. Of the host's atoms, these have drawn apart: S–Sn from 2.66 to 3.55 Å (×2).", "largest_moments_μB": ["Pd 0.31", "Sn 0.12", "Sn 0.12", "S 0.05", "S 0.05", "S 0.05", "S 0.05"], "Bader_charges_e": ["Pd -0.04"], "one_electron_levels_in_the_gap_eV": {"HSE06": ["0.46: up, filled, 44% on S, 37% on Sn, 19% on Pd", "1.31: down, empty, 40% on Sn, 37% on S, 23% on Pd"], "r²SCAN+rVV10 with spin–orbit coupling": ["0.37: filled", "0.79: empty"]}, "charge_correction_eV": 0.51, "nearest_atoms": ["Pd 0.00 0.00 1.67", "S 2.28 -0.13 1.15", "S -2.28 -0.13 1.15", "Sn 0.00 2.60 1.22", "Sn 0.00 -2.65 1.25", "S 0.00 -2.19 -1.23", "Sn 2.08 -0.46 -1.40", "Sn -2.08 -0.46 -1.40", "S 0.00 2.39 -1.27"]}, {"charge": 0, "method": "HSE06", "net_spin_μB": 0, "structure": "One Pd lies 0.15 Å beyond the sheet's outer plane of atoms, with 2 S at 2.33 Å and 2 Sn at 2.60 and 2.76 Å. Of the host's atoms, these have drawn apart: S–Sn from 2.66 to 3.54 Å and S–Sn from 2.66 to 3.55 Å. The sheet bends by 0.2 Å across the cell.", "Bader_charges_e": ["Pd -0.18"], "one_electron_levels_in_the_gap_eV": {"HSE06": ["0.28: filled, 39% on S, 38% on Sn, 23% on Pd"], "r²SCAN+rVV10 with spin–orbit coupling": ["0.24 (×2): filled"]}, "nearest_atoms": ["Pd 0.00 0.00 1.79", "S 2.29 -0.09 1.40", "S -2.29 -0.09 1.40", "Sn 0.00 2.60 1.68", "Sn 0.00 -2.76 1.61", "S 0.00 -2.23 -0.90", "Sn 1.99 -0.41 -1.12", "Sn -1.99 -0.41 -1.12", "S 0.00 2.46 -0.86"], "next_states_found": [{"higher_by_eV": {"HSE06": 0.03}, "net_spin_μB": 0, "structure": "One Pd lies 1.11 Å beyond the sheet's outer plane of atoms, with 1 S at 2.31 Å and 2 Sn at 2.60 Å. The sheet bends by 0.2 Å across the cell."}]}, {"charge": -1, "method": "HSE06", "net_spin_μB": 1, "structure": "One Pd lies 0.15 Å beyond the sheet's outer plane of atoms, with 2 S at 2.31 Å and 2 Sn at 2.64 and 2.72 Å. Of the host's atoms, these have drawn apart: S–Sn from 2.66 to 3.30 Å and S–Sn from 2.66 to 3.81 Å. The sheet bends by 0.4 Å across the cell.", "largest_moments_μB": ["Sn 0.37", "Sn 0.25"], "Bader_charges_e": ["Pd -0.20"], "one_electron_levels_in_the_gap_eV": {"HSE06": ["0.16: up, filled, 39% on S, 39% on Sn, 23% on Pd", "1.11: up, filled, 70% on Sn, 28% on S", "0.22: down, filled, 39% on Sn, 38% on S, 23% on Pd", "1.97: down, empty, 70% on Sn, 29% on S"], "r²SCAN+rVV10 with spin–orbit coupling": ["0.12: filled", "0.15: filled", "0.95: filled", "1.57: empty"]}, "charge_correction_eV": 0.51, "nearest_atoms": ["Pd 0.00 0.00 1.94", "S 2.28 -0.15 1.58", "S -2.30 0.01 1.61", "Sn 0.48 2.59 1.97", "Sn -0.01 -2.70 1.69", "S -0.02 -2.10 -0.80", "Sn -1.96 -0.19 -0.91", "Sn 1.96 -0.27 -0.95", "S 0.10 2.67 -0.57"], "next_states_found": [{"higher_by_eV": {"HSE06": 0.11}, "net_spin_μB": 1, "structure": "One Pd lies 1.14 Å beyond the sheet's outer plane of atoms, with 1 S at 2.32 Å and 2 Sn at 2.59 Å. The sheet bends by 0.4 Å across the cell."}]}, {"charge": -2, "method": "HSE06", "net_spin_μB": 0, "structure": "One Pd lies 0.19 Å beyond the sheet's outer plane of atoms, bridging two atoms, with 2 S at 2.31 and 2.34 Å and 3 Sn at 2.68, 2.70 and 3.10 Å. Of the host's atoms, these have drawn together: Sn–Sn from 3.96 to 2.98 Å. Of the host's atoms, these have drawn apart: S–Sn from 2.66 to 3.43 Å, S–Sn from 2.66 to 3.71 Å and S–Sn from 2.66 to 3.81 Å. The sheet bends by 0.7 Å across the cell.", "Bader_charges_e": ["Pd -0.21"], "one_electron_levels_in_the_gap_eV": {"HSE06": ["0.19: filled, 43% on Sn, 39% on S, 18% on Pd", "1.23: filled, 77% on Sn, 21% on S"], "r²SCAN+rVV10 with spin–orbit coupling": ["0.13 (×2): filled", "1.12 (×2): filled"]}, "charge_correction_eV": 2.11, "nearest_atoms": ["Pd 0.00 0.00 2.12", "S 2.31 -0.10 2.18", "S -2.27 0.04 1.57", "Sn 0.27 2.66 2.20", "Sn -0.11 -2.68 1.80", "Sn 1.86 0.01 -0.36", "S -0.07 -2.01 -0.67", "Sn -1.98 -0.14 -0.94", "S 0.03 2.81 -0.37"], "next_states_found": [{"higher_by_eV": {"HSE06": 0.2}, "net_spin_μB": 0, "structure": "One Pd lies 1.09 Å beyond the sheet's outer plane of atoms, in a hollow, with 1 S at 2.35 Å and 2 Sn at 2.55 Å. Of the host's atoms, these have drawn together: S–Sn from 3.37 to 2.79 Å (×2). Of the host's atoms, these have drawn apart: S–Sn from 2.66 to 3.44 Å (×2). The sheet bends by 0.9 Å across the cell."}]}], "lowest_neutral_shapes_of_the_search": [{"method": "r²SCAN+rVV10, roughly, in the small cell", "above_the_lowest_eV": 0.0, "net_spin_μB": 0, "structure": "One Pd lies 0.16 Å beyond the sheet's outer plane of atoms, with 2 S at 2.31 and 2.33 Å and 2 Sn at 2.61 and 2.72 Å. Of the host's atoms, these have drawn together: S–Sn from 3.31 to 2.79 Å. Of the host's atoms, these have drawn apart: S–Sn from 2.67 to 3.55 Å and S–Sn from 2.67 to 3.58 Å."}, {"method": "r²SCAN+rVV10, roughly, in the small cell", "above_the_lowest_eV": 0.18, "net_spin_μB": 0, "structure": "One Pd lies 1.09 Å beyond the sheet's outer plane of atoms, with 1 S at 2.28 Å and 2 Sn at 2.58 Å."}, {"method": "r²SCAN+rVV10, roughly, in the small cell", "above_the_lowest_eV": 0.24, "net_spin_μB": 0, "structure": "One Pd lies 0.21 Å beyond the sheet's outer plane of atoms, in a hollow, with 2 S at 2.34 and 2.40 Å and 2 Sn at 2.58 Å. Of the host's atoms, these have drawn apart: S–Sn from 2.67 to 3.46 Å and S–Sn from 2.67 to 3.49 Å."}], "run_times": ["r²SCAN+rVV10 single point in our DFT code (48 atoms): 20 s on 4 vCPUs (AMD EPYC).", "r²SCAN+rVV10 rough relaxations of the search, up to eight in turn, in our DFT code, 20 runs (49 atoms): 81 to 2,372 s each on 4 vCPUs (AMD EPYC 9755).", "relaxations with a learned potential, and not DFT (49 atoms): 10 s on one shared H100.", "r²SCAN+rVV10 single point in our DFT code, 7 runs (100 to 101 atoms): 27 to 141 s each on 16 vCPUs (AMD EPYC, AMD EPYC 9755, Intel Xeon 6975P-C).", "r²SCAN+rVV10 relaxation in our DFT code, 14 runs (101 atoms): 112 to 352 s each on 16 vCPUs (AMD EPYC 9755, Intel Xeon 6975P-C).", "HSE06 single point in our DFT code (100 atoms): 14 s on one H100.", "HSE06 relaxation in our DFT code, 20 runs (101 atoms): 14 to 25 s each on one H100.", "HSE06 search for a lower electronic state in our DFT code, 7 runs (101 atoms): 30 to 47 s each on one H100.", "r²SCAN+rVV10 search for a lower electronic state in our DFT code, 7 runs (101 atoms): 211 to 318 s each on 16 vCPUs (AMD EPYC 9755, Intel Xeon 6975P-C).", "screened hybrid single point in our DFT code (100 atoms): 29 s on one H100.", "screened hybrid single point with a search for a lower electronic state in our DFT code, 5 runs (101 atoms): 39 to 93 s each on one H100.", "rev-vdW-DF2 single point in our DFT code (100 atoms): 29 s on 16 vCPUs (AMD EPYC).", "rev-vdW-DF2 relaxation with a search for a lower electronic state in our DFT code, 5 runs (101 atoms): 140 to 413 s each on 16 vCPUs (AMD EPYC 9755, Intel Xeon 6975P-C).", "r²SCAN+rVV10 spin–orbit single point in our DFT code (100 atoms): 15 s on one H200.", "r²SCAN+rVV10 spin–orbit single point with a search for a lower electronic state in our DFT code, 5 runs (101 atoms): 18 to 33 s each on one H100."]}